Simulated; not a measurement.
{"formula": "Sr2MgAu2", "space_group": "C2/m", "property": "relaxed structure and formation energy", "method": {"name": "r²SCAN", "program": "dft", "known_error": "On alloys and other crystals with few anions or none in our tests, it missed measured formation enthalpies by 0.05 eV per atom and volumes by 1.5% on average. Its competing phases and elements may have used any of our builds. Put on one zero, their energies agreed within 0.13 meV per atom in nine of ten, but about one magnetic run in fifty ended in another state."}, "notes": ["A learned potential took the relaxation's first steps, and DFT finished it. No distortion of lower symmetry was looked for, except any that an order of spins or orbitals brings, so the crystal may be unstable against one.", "The values with spin–orbit coupling rest on a further run, with no atom moved. All the others leave it out.", "The hull is built from a list of measured and predicted phases of these elements, in the same method. Most of those were relaxed by a learned potential and then loosely by DFT, which in a few left the potential's cell as it was.", "In our tests the cohesive energies of 22 transition metals missed by 0.4 eV per atom on average, and a compound carries its elements' errors in proportion.", "The states at the Fermi level are averaged over about 0.1 eV.", "A label such as Sr1 counts that element's sites, in the structure's order.", "The formation energy is relative to fcc Sr (ferromagnetic in r²SCAN, unlike the real metal; the moments lower that metal by about 8 meV per Sr atom), hcp Mg and fcc Au.", "Our list of phases has no other structure of this formula, so none was compared."], "values": {"formation_energy_eV_per_atom": -0.684, "energy_above_hull_meV_per_atom": 23, "cohesive_energy_eV_per_atom": 3.11, "band_gap_eV": 0.0, "states_at_fermi_level_per_eV_per_atom": 0.51, "unenhanced_sommerfeld_coefficient_mJ_per_K2_per_mol_of_atoms": 1.2, "density_g_per_cm3": 6.98, "volume_Å3_per_atom": 28.22, "magnetic_order": "none", "formation_energy_with_spin_orbit_eV_per_atom": -0.693, "band_gap_with_spin_orbit_eV": 0.0, "states_at_fermi_level_with_spin_orbit_per_eV_per_atom": 0.5, "dimensions_of_bonding": 3, "is_polar": false, "nearest_neighbours_Å": {"Mg–Au": 2.75, "Sr–Au": 3.23}, "neighbours": {"Sr1": "6 Au (2 at 3.23, 2 at 3.30 and 2 at 3.32 Å), 4 Mg (2 at 3.52, 1 at 3.57 and 1 at 3.75 Å) and 3 Sr (1 at 3.88 and 2 at 4.11 Å)", "Sr2": "6 Au (5 at 3.30 to 3.34 and 1 at 3.96 Å), 2 Mg at 3.65 Å and 3 Sr (1 at 3.95 and 2 at 4.11 Å)", "Mg": "4 Au (2 at 2.75, 1 at 2.82 and 1 at 2.90 Å), 2 Mg at 3.32 Å and 6 Sr at 3.52 to 3.75 Å", "Au1": "3 Mg (2 at 2.75 and 1 at 2.82 Å), 1 Au at 3.00 Å and 5 Sr (2 at 3.30, 1 at 3.31 and 2 at 3.32 Å)", "Au2": "1 Mg at 2.90 Å, 1 Au at 2.94 Å and 7 Sr (6 at 3.23 to 3.34 and 1 at 3.96 Å)"}, "lowest_mixture_of_other_formulas": [{"formula": "SrMgAu", "space_group": "Pnma", "share_of_atoms": 0.6, "formation_energy_eV_per_atom": -0.631, "structure_is_from": "OQMD"}, {"formula": "SrAu", "space_group": "P2_1/m", "share_of_atoms": 0.4, "formation_energy_eV_per_atom": -0.822, "structure_is_from": "the Materials Project"}], "energy_above_that_mixture_meV_per_atom": 23}, "structure": {"cell": {"a": 12.762, "b": 4.444, "c": 11.483, "beta": 119.93}, "sites": [["Sr", "4i", 0.013, 0, 0.1755], ["Sr", "4i", 0.1783, 0, 0.6079], ["Mg", "4i", 0.279, 0, 0.1199], ["Au", "4i", 0.365, 0, 0.9363], ["Au", "4i", 0.4963, 0, 0.6259]], "relaxed_in": "r²SCAN", "before_relaxation": {"source": "a calculated one from the Alexandria database", "space_group": "C2/m", "cell": {"a": 12.687, "b": 4.505, "c": 11.559, "beta": 119.78}, "sites": [["Sr", "4i", 0.0128, 0, 0.1753], ["Sr", "4i", 0.1794, 0, 0.6064], ["Mg", "4i", 0.2807, 0, 0.1231], ["Au", "4i", 0.3636, 0, 0.935], ["Au", "4i", 0.4917, 0, 0.6252]]}}, "notes_on_the_results": {"notes": ["The relaxed crystal is itself among the listed phases, one from Alexandria.", "No lower state came from starting with parallel or opposed spins."]}, "run_times": {"relaxation_and_ground_state": ["The learned potential PET-MAD, first guess at the structure, which DFT may not use (10 atoms): 15 s on 4 vCPUs (AMD EPYC).", "r²SCAN single point, 4 runs (10 atoms): from 13 s (135 k-points, light settings) to 22 s (30 k-points, spin-polarised) on 4 vCPUs (AMD EPYC), summing to 62 s.", "r²SCAN single point, 9 runs: from 11 s (10 atoms, 135 k-points, spin-polarised, light settings) to 40 s (20 atoms, 72 k-points, spin-polarised, light settings) on 16 vCPUs (AMD EPYC), summing to 2.8 min.", "r²SCAN relaxation, 2 runs (10 atoms, 4 steps): 14 s (144 k-points) and 26 s (384 k-points) on 16 vCPUs (AMD EPYC).", "r²SCAN single point with band energies (10 atoms, 160 k-points, bands at 252 k-points): 16 s on 16 vCPUs (AMD EPYC).", "r²SCAN single point with density of states (10 atoms, 100 k-points, 800-point k-mesh for the density of states): 13 s on 16 vCPUs (AMD EPYC).", "r²SCAN+SOC single point with density of states (10 atoms, 100 k-points, 800-point k-mesh for the density of states): 59 s on 16 vCPUs (AMD EPYC).", "Together these used 84 vCPU-minutes."]}}